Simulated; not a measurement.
{"formula": "Nb2CoSi2", "space_group": "Immm", "property": "electric field gradients and quadrupole couplings", "method": {"name": "r²SCAN", "program": "dft", "known_error": "In our tests on 74 crystals, none a known magnet or with a U, 83 quadrupole couplings lay typically 10% from the measured ones, but small ones can be far off, and in four salts with nearly degenerate d orbitals Fe's Mössbauer splittings were mostly 1.6 to 3 times too large."}, "notes": ["The gradients are for atoms at rest. Vzz is the tensor's principal value of largest size. A coupling is the size of eQVzz/h, for the isotope's tabulated quadrupole moment Q (Stone, IAEA, INDC(NDS)-0833, 2021).", "The gradients are those of the magnetic state, whose order, uneven filling of the orbitals or slight distortion can give a site a gradient or an asymmetry that the structure's symmetry forbids. Where it makes a site's atoms differ, the largest is given. An NQR line leaves out the hyperfine field of that order, which would split it."], "caution": "Some of these results are doubtful; see the notes after them.", "values": {"sites": {"Nb": {"Vzz_1e21_V_per_m2": 2.65, "asymmetry": 0.7, "Vzz_axis": "along a", "isotope": "93Nb", "quadrupole_coupling_size_MHz": 20.5, "highest_NQR_line_MHz": 3.28}, "Co": {"Vzz_1e21_V_per_m2": 4.06, "asymmetry": 0.27, "isotope": "59Co", "quadrupole_coupling_size_MHz": 41.2, "highest_NQR_line_MHz": 8.76}, "Si": {"Vzz_1e21_V_per_m2": 3.0, "asymmetry": 0.5}}}, "structure": {"cell": {"a": 3.596, "b": 5.021, "c": 7.777}, "sites": [["Nb", "4i", 0, 0, 0.2983], ["Co", "2b", 0, 0.5, 0.5], ["Si", "4g", 0, 0.2631, 0]], "relaxed_in": "r²SCAN", "starting_structure": "a guess, made by putting other elements into another crystal's structure, and relaxing or resizing it with learned potentials"}, "ground_state": {"method": "r²SCAN", "program": "dft", "energy_above_hull_meV_per_atom": 0, "magnetic_order": "ferromagnetic", "kind_of_order_is_decided_in_this_method": false}, "notes_on_the_results": {"notes": ["By Löwdin's projections, Nb's d orbitals hold 4.44 electrons, and dxy + dx²−y² − (dxz + dyz)/2 − dz² is 0.00, with z along the axis of Vzz. These counts move charge from anions to cations, so they compare only between sites with like neighbours, and to about 0.03 electron. A positive imbalance makes Vzz more positive, but uneven p orbitals, which aren't counted, often outweigh it.", "At Co and Si, a coarser mesh of k-points may change the gradient by up to a quarter, or by 0.04 × 10²¹ V/m² where it is small.", "The remaining notes are on the crystal's structure and ground state.", "The magnetic order is undecided, since the lowest states are too close to rank with confidence. DFT often gives a metal weak moments that the real one lacks, so this one's may not be real."]}, "run_times": {"this_property": ["r²SCAN single point with electric field gradients, 2 runs (5 atoms, spin-polarised): 33 s (2,560 k-points) and 73 s (6,144 k-points) on 16 vCPUs (AMD EPYC).", "r²SCAN single point (5 atoms, 1,920 k-points, spin-polarised): 34 s on 16 vCPUs (AMD EPYC).", "Together these used 37 vCPU-minutes."]}}